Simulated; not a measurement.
{"material": "amorphous SiO₂/largely crystalline HfO₂ with an oxide layer of 75% Al and 25% Ca", "family": "dipole layers between amorphous silica and largely crystalline hafnia", "design": {"dopant": "Ca", "codopant": "Al", "share": 75}, "added_cations_1e14_per_cm2": {"Al": 5.44, "Ca": 1.81}, "method": "Learned potentials made this structure. NEP89 quenched the two films, and PET-MAD relaxed them, and then, with every mass set to 25 u, melted the middle of the stack at 5000 K, held it at 3200 K for 4.5 ps, cooled it to 1400 K in 9 ps and then to 100 K, and relaxed it. r²SCAN at 500 eV (PAW, Γ point, dipole correction) then relaxed it for up to 12 steps, towards 0.12 eV/Å. Atoms tagged 0 stayed where the potentials put them, and those tagged 2 moved as one body. The undoped stacks' and crystalline oxides' values were calculated beforehand in the DFT code, with the same PAW files. A threshold shift is the vacuum step of a blank, which is the same stack with a layer of HfO₂, less this stack's.", "check_against_measurements": "This method missed its check: for six elements, differences between mean shifts were 0.32 V off, where 0.25 was allowed and predicting no change gives 0.44. That supports a large change's direction, and not its size. The other quantities are unchecked. Measured with Al alone, in other stacks: +40 mV for each 10¹⁴/cm² (Suarez-Segovia et al., IEEE Electron Device Letters), and +0.12 V for 0.56 nm of its oxide (Zheng et al., IEEE Transactions on Electron Devices, 2022). No measured shift was compared for Ca.", "limits": "There is no silicon channel, gate metal or fixed charge, and the layer was put at the interface by hand. The potentials have no explicit long-range electrostatics. PET-MAD's energies favour large dipoles more than r²SCAN's do, so it probably exaggerates differences between layers. The slab's free faces can set its gap. The melt's height is fixed by an assumed volume for each oxide, which the added thickness mostly repeats.", "note": "This is one small glass. Its step scatters from glass to glass by 0.6 to 1.2 V, depending on the layer, so only the mean of many is a prediction. A state's shares are as the DFT code divides it among the atoms, and another division would give other shares.", "zero_of_the_shifts": "The blank only adds HfO₂ to HfO₂, which should shift nothing, yet its vacuum step lies 0.26 ± 0.05 V from that of the stack with no layer, for an unknown cause. So the zero of these shifts is unsure by about that much, and those from the blank were mostly more negative than the measured ones. This layer's mean shift is negative from the blank and positive from the stack with no layer, so the calculation doesn't show which way it moves a threshold.", "threshold_shift_of_all_cells_V": {"mean": -0.211, "standard_error": 0.076, "cells": 126, "mean_from_the_stack_with_no_layer": 0.06}, "r2SCAN": {"vacuum_step_hafnia_less_silica_eV": -1.524, "slab_gap_eV": 4.466, "highest_filled_state_shares": {"Si": 0.0, "O": 0.95, "Hf": 0.04, "Al": 0.0, "Ca": 0.0}, "lowest_empty_state_shares": {"Si": 0.0, "O": 0.42, "Hf": 0.55, "Al": 0.01, "Ca": 0.02}, "threshold_shift_V": -0.781, "largest_force_left_eV_per_angstrom": 0.091, "dopants": {"Al": {"effective_coordination_number": 4.18, "oxygen_bond_angstrom": 1.789, "share_of_its_oxygens_on_Si": 0.45, "share_of_its_oxygens_on_Hf": 0.55}, "Ca": {"effective_coordination_number": 5.26, "oxygen_bond_angstrom": 2.384, "share_of_its_oxygens_on_Si": 0.5, "share_of_its_oxygens_on_Hf": 0.5}}, "Si_O_Si_bridges": 42, "oxygens_on_one_Si": 12, "O_O_bonds": 0}, "structure_from_the_learned_potentials": {"cell_angstrom": [10.5, 10.5, 29.0], "elements": "Si O Si Si Si O O Si O O Si O O O O O Si O Si O O O O Si O Si Si O O O O Si O O O Si Si Si O O O Si Si Si Si O Si O O O O O O Si O O Si O O O O O O O O O Si O O Si O O Hf Hf O O O O Hf O Hf O O O O O O O Hf O O O O Hf Hf O O O Hf Hf O O Hf Hf O O O Hf O O O O O O O Hf Hf O Hf O O O O O O O O Hf O Hf O Hf Hf O O Hf O Hf O Hf O Hf Hf O O O O Al O Al O O O Al O Al Al Ca O Ca O Al O", "tags": "0001010000011000011101010110001101000011101101101010110000110100111010112122212111221112112122221221222122112211222122111122111212112112212211111111111111111111111", "positions_angstrom": [[4.517, 4.554, 6.458], [3.075, 4.313, 7.152], [4.161, 9.939, 6.476], [8.047, 1.245, 12.323], [8.043, 7.101, 6.541], [4.288, 0.729, 10.539], [4.951, 3.144, 5.802], [3.866, 0.668, 8.956], [1.1, 3.578, 8.818], [8.564, 9.489, 8.907], [5.426, 1.963, 6.819], [0.969, 0.637, 15.026], [2.636, 9.215, 15.595], [9.339, 2.092, 8.547], [1.422, 2.11, 6.711], [8.844, 5.83, 5.945], [1.598, 0.598, 7.292], [7.624, 6.355, 11.705], [4.892, 0.583, 12.072], [8.873, 0.708, 11.002], [9.036, 8.365, 6.603], [6.102, 4.459, 12.422], [6.899, 2.22, 7.384], [7.898, 7.796, 12.357], [2.257, 0.732, 8.77], [6.091, 5.821, 11.502], [8.961, 9.684, 10.465], [7.51, 6.721, 8.039], [4.508, 1.939, 8.173], [8.569, 0.456, 6.65], [2.563, 4.889, 13.479], [0.282, 8.226, 12.368], [5.689, 4.797, 7.565], [0.418, 2.194, 12.617], [2.621, 10.382, 6.256], [6.006, 6.187, 8.338], [9.541, 4.578, 6.66], [8.461, 1.982, 7.165], [5.028, 6.886, 12.12], [5.805, 5.802, 9.908], [10.362, 8.97, 10.974], [9.264, 9.726, 7.44], [6.524, 4.262, 14.018], [1.235, 5.763, 13.371], [1.624, 3.633, 7.266], [4.754, 9.495, 12.405], [1.182, 9.554, 15.016], [5.227, 0.574, 6.004], [9.346, 7.795, 13.099], [0.638, 4.596, 6.401], [3.694, 3.189, 15.715], [5.017, 7.252, 7.617], [1.05, 9.151, 13.41], [5.201, 8.149, 13.145], [9.304, 4.631, 8.294], [4.519, 5.859, 5.467], [5.155, 7.275, 5.99], [0.322, 10.137, 7.484], [8.39, 2.866, 12.452], [4.544, 7.865, 14.557], [6.736, 7.377, 5.606], [0.985, 6.575, 14.734], [4.384, 8.617, 5.569], [4.37, 9.854, 8.115], [7.769, 8.896, 11.207], [9.936, 3.874, 10.708], [9.938, 3.368, 12.212], [8.979, 3.137, 6.144], [6.822, 8.17, 13.479], [10.008, 3.449, 9.179], [4.232, 1.421, 13.28], [10.357, 4.677, 13.256], [3.564, 2.904, 22.012], [1.819, 6.461, 19.406], [8.807, 1.493, 21.527], [3.566, 1.532, 23.487], [1.816, 4.022, 21.71], [3.87, 0.349, 18.92], [0.065, 2.907, 22.008], [9.056, 2.26, 17.713], [5.369, 1.578, 19.439], [1.81, 10.12, 17.915], [5.312, 1.493, 21.526], [3.562, 6.791, 23.458], [8.904, 7.582, 17.924], [0.016, 5.325, 19.603], [0.169, 7.894, 19.861], [1.819, 9.278, 21.698], [5.176, 6.682, 19.407], [7.176, 2.696, 19.858], [7.064, 4.352, 23.531], [1.758, 2.466, 17.875], [3.561, 4.349, 23.533], [0.067, 8.162, 21.979], [5.312, 5.5, 23.096], [8.812, 4.019, 21.716], [3.671, 5.314, 19.247], [3.57, 9.588, 23.517], [8.817, 0.237, 23.104], [0.093, 9.032, 18.095], [5.312, 4.02, 21.72], [0.066, 4.352, 23.525], [7.067, 8.158, 21.983], [3.389, 3.723, 17.929], [0.063, 6.792, 23.45], [5.31, 6.747, 21.504], [3.496, 2.669, 19.817], [8.72, 6.288, 19.478], [5.321, 9.276, 21.701], [1.816, 6.751, 21.5], [1.691, 4.912, 17.837], [4.899, 0.622, 16.139], [7.061, 1.534, 23.488], [0.068, 9.589, 23.517], [0.066, 1.533, 23.478], [8.799, 1.182, 19.31], [3.568, 8.159, 21.98], [7.061, 6.792, 23.459], [10.385, 3.81, 18.172], [3.47, 7.776, 19.897], [10.302, 5.083, 16.272], [7.917, 4.951, 14.551], [8.808, 6.748, 21.501], [7.071, 9.588, 23.522], [5.869, 5.682, 17.673], [5.364, 5.206, 14.737], [0.0, 8.892, 15.935], [1.816, 5.5, 23.089], [6.842, 5.429, 19.953], [7.061, 2.905, 22.014], [0.022, 2.606, 19.861], [7.254, 8.881, 17.971], [8.814, 5.499, 23.091], [4.968, 8.265, 17.692], [6.797, 0.224, 18.958], [5.319, 0.237, 23.105], [1.82, 1.495, 21.525], [3.712, 9.835, 17.111], [8.816, 9.277, 21.699], [1.82, 0.238, 23.102], [7.009, 7.949, 19.74], [1.825, 1.134, 19.345], [5.329, 6.873, 16.099], [3.291, 5.846, 16.151], [8.47, 4.669, 18.215], [1.392, 7.388, 17.642], [7.008, 7.981, 16.17], [6.798, 4.205, 18.663], [6.488, 0.986, 12.074], [1.471, 6.086, 16.416], [6.302, 2.755, 14.632], [0.013, 0.087, 19.543], [8.802, 10.14, 17.682], [4.677, 1.895, 14.919], [8.719, 0.592, 13.667], [3.637, 4.718, 14.838], [10.326, 1.417, 14.061], [9.062, 7.254, 15.508], [5.441, 3.107, 18.074], [7.925, 1.404, 15.909], [1.07, 6.811, 12.132], [9.514, 4.308, 14.923], [9.577, 2.63, 15.075]]}, "structure_after_r2SCAN": {"cell_angstrom": [10.5, 10.5, 29.0], "elements": "Si O Si Si Si O O Si O O Si O O O O O Si O Si O O O O Si O Si Si O O O O Si O O O Si Si Si O O O Si Si Si Si O Si O O O O O O Si O O Si O O O O O O O O O Si O O Si O O Hf Hf O O O O Hf O Hf O O O O O O O Hf O O O O Hf Hf O O O Hf Hf O O Hf Hf O O O Hf O O O O O O O Hf Hf O Hf O O O O O O O O Hf O Hf O Hf Hf O O Hf O Hf O Hf O Hf Hf O O O O Al O Al O O O Al O Al Al Ca O Ca O Al O", "tags": "0001010000011000011101010110001101000011101101101010110000110100111010112122212111221112112122221221222122112211222122111122111212112112212211111111111111111111111", "positions_angstrom": [[4.517, 4.554, 6.458], [3.075, 4.313, 7.152], [4.161, 9.939, 6.476], [7.657, 1.167, 12.364], [8.043, 7.101, 6.541], [4.195, 0.792, 10.532], [4.951, 3.144, 5.802], [3.866, 0.668, 8.956], [1.1, 3.578, 8.818], [8.564, 9.489, 8.907], [5.426, 1.963, 6.819], [0.547, 0.507, 15.092], [1.871, 8.832, 15.758], [9.339, 2.092, 8.547], [1.422, 2.11, 6.711], [8.844, 5.83, 5.945], [1.598, 0.598, 7.292], [7.204, 6.186, 11.864], [4.505, 0.509, 12.113], [8.384, 0.594, 11.026], [9.036, 8.365, 6.603], [5.503, 4.345, 12.405], [6.899, 2.22, 7.384], [7.41, 7.716, 12.299], [2.257, 0.732, 8.77], [5.698, 5.686, 11.476], [8.619, 9.597, 10.484], [7.51, 6.721, 8.039], [4.508, 1.939, 8.173], [8.569, 0.456, 6.65], [1.891, 4.786, 13.378], [-0.21, 8.155, 12.415], [5.689, 4.797, 7.565], [0.016, 2.156, 12.73], [2.621, 10.382, 6.256], [6.006, 6.187, 8.338], [9.541, 4.578, 6.66], [8.461, 1.982, 7.165], [4.602, 6.798, 11.916], [5.693, 5.738, 9.864], [10.001, 8.962, 11.049], [9.264, 9.726, 7.44], [5.75, 4.194, 14.045], [0.586, 5.686, 13.316], [1.624, 3.633, 7.266], [4.268, 9.409, 12.241], [0.524, 9.394, 15.062], [5.227, 0.574, 6.004], [8.814, 7.81, 13.101], [0.638, 4.596, 6.401], [2.845, 3.082, 15.623], [5.017, 7.252, 7.617], [0.578, 9.041, 13.461], [4.663, 8.043, 12.963], [9.304, 4.631, 8.294], [4.519, 5.859, 5.467], [5.155, 7.275, 5.99], [0.322, 10.137, 7.484], [7.98, 2.791, 12.343], [3.82, 7.724, 14.261], [6.736, 7.377, 5.606], [0.311, 6.518, 14.648], [4.384, 8.617, 5.569], [4.37, 9.854, 8.115], [7.386, 8.69, 11.028], [9.813, 3.771, 10.718], [9.536, 3.275, 12.199], [8.979, 3.137, 6.144], [6.278, 8.136, 13.367], [10.008, 3.449, 9.179], [3.69, 1.273, 13.268], [9.715, 4.626, 13.224], [2.514, 2.95, 21.893], [0.81, 6.472, 19.32], [7.757, 1.539, 21.408], [2.516, 1.578, 23.368], [0.767, 4.068, 21.591], [2.833, 0.344, 18.998], [-0.985, 2.953, 21.889], [8.041, 2.308, 17.614], [4.356, 1.623, 19.33], [0.808, 10.154, 17.84], [4.263, 1.539, 21.407], [2.512, 6.838, 23.339], [7.9, 7.635, 17.799], [-1.023, 5.366, 19.496], [-0.871, 7.931, 19.748], [0.769, 9.324, 21.579], [4.168, 6.71, 19.301], [6.148, 2.74, 19.743], [6.015, 4.398, 23.412], [0.756, 2.484, 17.744], [2.511, 4.396, 23.414], [-0.982, 8.208, 21.86], [4.263, 5.546, 22.977], [7.763, 4.065, 21.597], [2.677, 5.355, 19.128], [2.52, 9.634, 23.398], [7.767, 0.283, 22.985], [-0.903, 9.058, 17.997], [4.262, 4.066, 21.602], [-0.983, 4.398, 23.406], [6.017, 8.204, 21.864], [2.389, 3.751, 17.804], [-0.986, 6.838, 23.331], [4.26, 6.793, 21.385], [2.467, 2.72, 19.69], [7.686, 6.335, 19.364], [4.272, 9.322, 21.582], [0.767, 6.798, 21.381], [0.695, 4.923, 17.785], [3.955, 0.561, 16.201], [6.012, 1.58, 23.369], [-0.981, 9.635, 23.398], [-0.984, 1.579, 23.359], [7.762, 1.225, 19.202], [2.519, 8.205, 21.861], [6.012, 6.838, 23.34], [9.366, 3.869, 18.068], [2.438, 7.821, 19.768], [9.374, 5.214, 16.185], [7.162, 4.838, 14.528], [7.759, 6.794, 21.382], [6.021, 9.635, 23.403], [4.914, 5.733, 17.56], [4.57, 5.143, 14.707], [-0.845, 8.897, 15.82], [0.766, 5.546, 22.97], [5.819, 5.451, 19.848], [6.012, 2.952, 21.895], [-1.008, 2.648, 19.742], [6.247, 8.921, 17.85], [7.764, 5.546, 22.972], [4.038, 8.279, 17.655], [5.788, 0.257, 18.867], [4.27, 0.284, 22.986], [0.77, 1.541, 21.406], [2.754, 9.836, 17.212], [7.767, 9.323, 21.58], [0.77, 0.284, 22.984], [6.018, 7.984, 19.624], [0.783, 1.189, 19.246], [4.316, 6.928, 16.014], [2.404, 5.696, 16.128], [7.458, 4.724, 18.086], [0.397, 7.387, 17.572], [6.011, 8.0, 16.055], [5.783, 4.26, 18.521], [6.094, 0.849, 12.348], [0.569, 6.087, 16.355], [5.538, 2.696, 14.684], [-1.033, 0.128, 19.418], [7.8, 10.184, 17.512], [3.908, 1.805, 14.932], [8.361, 0.58, 13.714], [2.86, 4.615, 14.793], [9.933, 1.417, 14.19], [8.095, 7.264, 15.447], [4.423, 3.162, 17.978], [7.319, 1.329, 15.763], [0.482, 6.72, 12.073], [8.787, 4.292, 14.834], [9.097, 2.643, 15.132]]}, "run_times": ["melt and quench of 2 cells with the learned potential PET-MAD, 64 runs (163 atoms): 1,989 to 5,285 s each on 4 vCPUs (AMD EPYC, Intel Xeon).", "r²SCAN relaxation, 127 runs (163 atoms): 100 to 832 s each on 16 vCPUs (AMD EPYC, Intel Xeon).", "HSE06 single point, 4 runs (163 atoms): 403 to 799 s each on 16 vCPUs (AMD EPYC, Intel Xeon)."]}